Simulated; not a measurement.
{"formula": "Ba4FeTaO8", "space_group": "Cmmm", "property": "surface energy and band edges", "of": {"face": "(0 1 0)", "termination": "Ba2O2, with FeTaO4 at 1.99 Å beneath it as cut"}, "method": {"name": "r²SCAN+U (U = 2.5 eV on Fe) on a slab, with HSE06 for the band edges that are marked so", "program": "dft", "known_error": "Magnets with a gap are untested, and on ten faces of other crystals ionisation energies were on average 0.8 eV too low in r²SCAN and 0.4 eV off in HSE06, and up to 1.7 and 1.1 too low. No slab in those tests had a U."}, "notes": ["The slab was started in the crystal's magnetic order, and no other was tried at the face.", "The band edges are the crystal's own, and leave out the face's states in the gap.", "The moments are sizes, for each element's outermost atoms, however deep those lie. Each is within a sphere whose radius is about 0.4 of its atom's shortest bond, so a change in that bond at the face changes the value by that alone.", "The cut breaks 12.1 Ba–O (2.68 to 2.73 Å) bonds per nm², for the two new faces together.", "With a U, the d or f electrons at a face may have several states, and no other was sought.", "The slab is bare and stoichiometric. A learned potential (PET-OMat) chose its cut and starting positions, from which r²SCAN+U relaxed it, with its middle held. A reconstruction may have been missed.", "The values leave out spin–orbit coupling.", "The remaining notes are on the crystal's structure and ground state.", "In our tests on oxides, the gap in r²SCAN with a U missed measured ones by 0.5 eV on average, and was about as often too wide as too narrow.", "r²SCAN+U can choose the wrong magnetic order, or give one to a crystal that really has none."], "values": {"surface_energy_J_per_m2": 0.5, "ionisation_energy_eV": 3.15, "electron_affinity_eV": 0.94, "ionisation_energy_hse06_eV": 3.8, "electron_affinity_hse06_eV": 0.62, "gap_at_face_eV": 2.08, "filled_surface_states_above_valence_top_eV": 0.13, "tensile_surface_stress_averaged_over_directions_N_per_m": 1.4, "outer_atoms_move_out_from_slab_middle_A": {"Ba": -0.01, "O": -0.03}, "moment_within_spheres_of_topmost_atoms_μB": {"Fe": 3.95}, "their_moment_within_spheres_in_the_crystal_μB": {"Fe": 4.0}}, "structure": {"cell": {"a": 5.761, "b": 13.352, "c": 5.758}, "sites": [["Ba", "4i", 0, 0.3531, 0], ["Ba", "4j", 0, 0.1445, 0.5], ["Fe", "2a", 0, 0, 0], ["Ta", "2c", 0.5, 0, 0.5], ["O", "4i", 0, 0.1522, 0], ["O", "4j", 0, 0.3489, 0.5], ["O", "8o", 0.2556, 0, 0.2566]], "relaxed_in": "r²SCAN+U (U = 2.5 eV on Fe)", "starting_structure": "a calculated one, made by putting other elements into a structure from the Materials Project or the Crystallography Open Database and relaxing it with the learned potential PET-OMat", "slab": {"atoms": 84, "thickness_A": 20.0, "surface_cell": {"a": 5.76, "b": 11.52, "gamma": 90.0}}}, "ground_state": {"method": "r²SCAN+U", "program": "dft", "energy_above_hull_meV_per_atom": 0, "magnetic_order": "antiferromagnetic"}, "run_times": {"this_property": ["The learned potential PET-OMat, first guess at the structure, which DFT may not use (28 atoms): 13 s on 4 vCPUs (AMD EPYC).", "The learned potential PET-OMat, screening and relaxations of candidate slabs, 5 runs: from 8 s (at most 96 atoms) to 3.1 min (at most 96 atoms, 7 faces) on 16 vCPUs, summing to 8.9 min.", "r²SCAN+U relaxation in a fixed cell, 6 runs (spin-polarised, cell with vacuum): from 78 s (56 atoms, 6 k-points, 5 steps) to 17 min (168 atoms, 4 k-points, 8 steps) on 16 vCPUs, summing to 47 min.", "r²SCAN+U single point, 12 runs (spin-polarised): from 30 s (28 atoms, 36 k-points) to 13 min (168 atoms, 4 k-points, cell with vacuum) on 16 vCPUs (Intel Xeon), summing to 33 min.", "r²SCAN+U single point with band energies, 4 runs (spin-polarised): from 15 s (28 atoms, 18 k-points, bands at 1 k-point) to 27 min (168 atoms, 4 k-points, bands at 14 k-points, cell with vacuum) on 16 vCPUs (Intel Xeon), summing to 45 min.", "HSE06 single point with band energies (28 atoms, 18 k-points, bands at 6 k-points, spin-polarised): 83 s on 16 vCPUs (Intel Xeon).", "HSE06 single point, 3 runs (spin-polarised, cell with vacuum): from 6.3 min (84 atoms, 2 k-points) to 23 min (112 atoms, 2 k-points) on 16 vCPUs (Intel Xeon), summing to 38 min.", "Together these used 46 vCPU-hours.", "These runs were for 3 cuts of its faces together."]}}